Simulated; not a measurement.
{"fragment": "CHCCHCCH", "formula": "C5H3", "face": "Mo(110)", "about": "Part of a network of reactions for the thermal atomic layer deposition of Mo on itself. The slab was cut from the crystal at rev-vdW-DF2's lattice (a = 3.149 Å), and is 6.7 Å thick, with its lowest 50% of atoms held. In rev-vdW-DF2's tests of this slab with Cl, CO and an adatom, a finer k-mesh than the energies' moved an energy of adsorption by up to 0.03 eV (1.5%), a wider cell (where the site was the same) by 0.02 eV (0.8%), and more held layers by 0.02 eV (0.9%), where the percentages are of those energies' mean size. ", "method": "Plane-wave PAW DFT. rev-vdW-DF2 made the structures and vibrations, from starts that learned potentials proposed, and r²SCAN+rVV10, optB88-vdW and RPBE are single points on those structures. optB88-vdW is close kin to rev-vdW-DF2, so their agreement shows little, and RPBE has no dispersion, so it binds large fragments too weakly. A star marks what is adsorbed. Each fragment is alone in its cell on a clean face, where a film that grows is crowded and rough. Energies are electronic, with no zero-point energy unless they say so. The slab is Mo64, with its lowest 32 atoms held, in a cell of 1.12 nm² by 22.5 Å, with a dipole correction. Its k-mesh is 2×2 shifted for structures and 3×3 for energies, which are extrapolated from a Gaussian smearing of 0.2 eV. Each energy had a search for lower electronic states. rev-vdW-DF2's also tested for a magnet, and the other methods have spin only where it found one. Free molecules and solids were relaxed in rev-vdW-DF2 too, in cells and meshes of their own, and each method has one cutoff for them and the slab. Atoms count as bonded within 1.22 times the sum of their covalent radii plus 0.1 Å, and hollows of different stacking aren't told apart. Wavenumbers are with the slab held still, so by the reduced mass the stretch of a bond to one of its atoms is too low, by up to about half where that atom is much the lighter.", "search": "The learned potential PET-MAD relaxed 112 starts, which were made by docking it at random sites. It then tried 96 changes to the lowest. Another learned potential relaxed 144 more starts. DFT relaxed 3 of the proposed structures.", "known_errors": ["Against 9 binding energies of H, O and small molecules on Ru, Rh and Ir, derived from measurements, the mean absolute error was 0.33 eV (29% of the mean size) in rev-vdW-DF2, 0.49 (43%) in r²SCAN+rVV10, 0.33 (29%) in optB88-vdW and 0.29 (25%) in RPBE. In rev-vdW-DF2, all of them were too strong. RPBE's error is mostly that of NH₃ and two alkanes, which it binds too weakly or not at all. In rev-vdW-DF2, 7 differences between them of over 0.2 eV (0.61 on average) were 25% off, and 100% had the right sign. So rev-vdW-DF2 missed our pass mark (0.2 eV and 25%, with differences under 50% off and 85% right in sign). Trends between faces are barely tested. No measured case had a halogen, a precursor or a large ligand, or was on Mo or a compound.", "A random 75 early fragments were searched again, about three times as hard and from another seed. In rev-vdW-DF2 that found a state over 0.1 eV lower (3% of a mean formation energy) in 6 of them, by at most 0.8 eV. The larger ones among them had had about 50 to 65 starts on PET-MAD, where later ones have 112."], "formation_energy_eV": {"reaction": "5 CH4(g) → CHCCHCCH* + 8.5 H2(g)", "rev-vdW-DF2": 3.38, "r²SCAN+rVV10": 3.89, "optB88-vdW": 3.57, "RPBE": 5.1, "range": "1.72 eV, 43% of their mean size (0.51 eV without RPBE)", "signs": "agree"}, "in_rev-vdW-DF2": {"bonded": "C to 3 Mo (×4); C to 1 Mo", "bonds_to_the_slab_Å": {"C1–Mo(s)": [2.22, 2.22, 2.44], "C3–Mo(s)": [2.16, 2.24, 2.36], "C4–Mo(s)": [2.27], "C6–Mo(s)": [2.17, 2.19, 2.53], "C7–Mo(s)": [2.25, 2.31, 2.32]}, "own_bonds_Å": {"C1–H2": 1.1, "C1–C3": 1.43, "C3–C4": 1.46, "C4–H5": 1.1, "C4–C6": 1.44, "C6–C7": 1.41, "C7–H8": 1.1}, "bader_charge_e": -2.11, "bader_charges_e": {"C1": -0.59, "H2": 0.07, "C3": -0.54, "C4": -0.08, "H5": 0.06, "C6": -0.53, "C7": -0.57, "H8": 0.06}, "work_function_eV": {"clean": 4.84, "with_it": 4.42}, "d_band_centre_of_the_bonded_atoms_when_clean_eV": -0.21, "largest_move_of_a_slab_atom_Å": 0.18, "wavenumbers_cm-1": "183 251 285 299 329 368 419 421 491 504 547 719 739 746 843 882 981 1027 1180 1304 1379 2951 2994 3028", "poses_and_their_eV_above_it_on_the_structures_mesh": [["C to 3 Mo (×4); C to 1 Mo", 0.0], ["C to 3 Mo (×4); C to 1 Mo", 0.11], ["C to 3 Mo (×4); C to 2 Mo", 0.17]], "structure_Å": "C1 0.00 0.00 1.60; H2 0.46 0.21 2.58; C3 -1.37 -0.39 1.50; C4 -2.57 -0.81 2.22; H5 -2.54 -1.47 3.09; C6 -3.78 -0.37 1.57; C7 -5.08 0.17 1.65; H8 -5.46 0.51 2.63; Mo(s) 0.06 -1.61 0.06; Mo(s) -1.06 1.15 0.02; Mo(s) 1.67 0.96 0.11; Mo(s) -2.69 -1.49 0.06; Mo(s) -5.49 -1.50 0.09; Mo(s) -3.79 1.17 0.01; Mo(s) -6.48 1.03 0.11"}, "run_times": ["a search for a fragment's poses with the learned potential PET-MAD (72 atoms): 295 s on 16 vCPUs (AMD EPYC).", "relaxations with a learned potential, and not DFT (72 atoms): 17 s on one shared H100.", "rev-vdW-DF2 relaxation of a slab, 4 runs (64 to 72 atoms): 29 to 88 s each on 16 vCPUs (AMD EPYC, Intel Xeon).", "rev-vdW-DF2 single point on a slab, with a search for lower electronic states, 3 runs (64 to 72 atoms): 19 to 1,351 s each on 16 vCPUs (AMD EPYC, Intel Xeon).", "r²SCAN+rVV10 single point on a slab, with a search for lower electronic states, 2 runs (64 to 72 atoms): 123 to 142 s each on 16 vCPUs (AMD EPYC).", "optB88-vdW single point on a slab, with a search for lower electronic states, 2 runs (64 to 72 atoms): 37 to 43 s each on 16 vCPUs (AMD EPYC).", "RPBE single point on a slab, with a search for lower electronic states, 2 runs (64 to 72 atoms): 32 to 119 s each on 16 vCPUs (AMD EPYC, Intel Xeon).", "rev-vdW-DF2 force constants of an adsorbate by finite differences in the DFT code, 2 runs (72 atoms): 300 to 483 s each on 16 vCPUs (AMD EPYC)."]}